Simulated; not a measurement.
{"formula": "Rb2NaCrOF5", "space_group": "Fmm2", "property": "relaxed structure and formation energy", "method": {"name": "r²SCAN+U (U = 1 eV on Cr)", "program": "dft", "known_error": "On oxides and halides with a U in our tests, it missed measured formation enthalpies by 0.03 eV per atom and volumes by 1% on average. Its competing phases and elements may have used any of our builds. Put on one zero, their energies agreed within 0.13 meV per atom in nine of ten, but about one magnetic run in fifty ended in another state."}, "notes": ["A learned potential took the relaxation's first steps, and DFT finished it. No distortion of lower symmetry was looked for, except any that an order of spins or orbitals brings, so the crystal may be unstable against one.", "The hull is built from a list of measured and predicted phases of these elements, in the same method. Most of those were relaxed by a learned potential and then loosely by DFT, which in a few left the potential's cell as it was.", "The energies of the metals with a U, and of O₂, F₂ and Cl₂, each have a shift that is fitted to measured formation enthalpies.", "In our tests on fluorides of Cr and Co, the method favoured the metal's higher valence by about 0.2 eV per metal atom, which bears on the energy above the hull.", "A label such as F1 counts that element's sites, in the structure's order.", "The formation energy is relative to bcc Rb, bcc Na, Cr's fitted energy, O₂'s fitted energy and F₂'s fitted energy.", "Our list of phases has no other structure of this formula, so none was compared.", "In our tests on five chlorides and bromides, the gap in r²SCAN with a U was up to 1.5 eV too narrow. We have tested no fluoride, whose gap may be several eV too narrow.", "r²SCAN+U can choose the wrong magnetic order, or give one to a crystal that really has none.", "With a U, an order of the d orbitals can distort a crystal far more than it really does."], "caution": "Some of these results are doubtful; see the notes after them.", "values": {"formation_energy_eV_per_atom": -2.859, "energy_above_hull_meV_per_atom": 74, "band_gap_eV": 0.72, "gap_is_direct": false, "least_direct_gap_eV": 0.85, "density_g_per_cm3": 4.03, "volume_Å3_per_atom": 14.72, "magnetic_order": "ferromagnetic", "kind_of_order_is_decided_in_this_method": false, "net_moment_μB_per_formula_unit": 2.0, "dimensions_of_bonding": 3, "is_polar": true, "nearest_neighbours_Å": {"Cr–O": 1.68, "Cr–F": 1.89, "Na–F": 2.28, "Rb–F": 2.92}, "neighbours": {"Rb": "10 F at 2.92 to 3.03 Å and 2 O at 2.98 Å [RbF₁₀O₂ cuboctahedron]", "Na": "5 F (1 at 2.28, 2 at 2.29 and 2 at 2.31 Å) and 1 O at 2.39 Å [NaF₅O octahedron]", "Cr": "1 O at 1.68 Å and 5 F (2 at 1.89, 2 at 1.93 and 1 at 2.00 Å) [CrOF₅ octahedron, uneven bonds, angles 84 to 96°]", "O": "1 Cr at 1.68 Å, 1 Na at 2.39 Å and 4 Rb at 2.98 Å", "F1, F2 and F3": "1 Cr at 1.89 to 2.00 Å, 1 Na at 2.28 to 2.31 Å and 4 Rb at 2.92 to 3.03 Å"}, "shortest_distances_of_other_pairs_Å": {"Rb–Cr": 3.57, "Rb–Na": 3.63}, "lowest_mixture_of_other_formulas": [{"formula": "Rb2NaCrF6", "space_group": "Fm-3m", "share_of_atoms": 0.8, "formation_energy_eV_per_atom": -3.154, "structure_is_from": "the Materials Project"}, {"formula": "Rb2CrO4", "space_group": "Pnma", "share_of_atoms": 0.14, "formation_energy_eV_per_atom": -2.085, "structure_is_from": "the Materials Project"}, {"formula": "NaF", "space_group": "Fm-3m", "share_of_atoms": 0.04, "formation_energy_eV_per_atom": -2.962, "structure_is_from": "the Materials Project"}, {"formula": "O2", "share_of_atoms": 0.02}], "energy_above_that_mixture_meV_per_atom": 74}, "structure": {"cell": {"a": 8.338, "b": 8.458, "c": 8.351}, "sites": [["Rb", "8b", 0.25, 0.25, 0], ["Na", "4a", 0, 0, 0.2502], ["Cr", "4a", 0, 0, 0.737], ["O", "4a", 0, 0, 0.536], ["F", "4a", 0, 0, 0.9769], ["F", "8c", 0, 0.2274, 0.7499], ["F", "8d", 0.2257, 0, 0.7595]], "relaxed_in": "r²SCAN+U (U = 1 eV on Cr)", "before_relaxation": {"source": "a calculated one from the Alexandria database", "space_group": "I4mm", "cell": {"a": 6.068, "c": 8.519}, "sites": [["Rb", "4b", 0, 0.5, 0], ["Na", "2a", 0, 0, 0.2491], ["Cr", "2a", 0, 0, 0.7617], ["O", "2a", 0, 0, 0.9636], ["F", "2a", 0, 0, 0.5239], ["F", "8c", 0.2262, 0.2262, 0.7452]]}}, "notes_on_the_results": {"notes": ["The lowest orders that were compared lie within 1 meV per magnetic atom of each other, so in this method the crystal would order only below about 10 K, if at all, unless other pairs of spins couple more strongly.", "The crystal's structure is within 0.1 Å of space group I4mm.", "The crystal's relaxation began in space group I4mm with 10 atoms in the primitive cell, and didn't keep that symmetry.", "Through its 1 O and 5 F, Na shares corners with 6 Cr. Through its 1 O and 5 F, Cr shares corners with 6 Na. That count leaves out Rb.", "The magnetic order is undecided, since the lowest states are too close to rank with confidence.", "Occupations of the d shells' natural orbitals, out of 1 for each spin, with U = 1 eV on Cr: Cr, majority 0.97 × 2, 0.47, 0.39, 0.26 and minority 0.31, 0.22, 0.21, 0.19, 0.11.", "The electrons with a U may settle in several states, and this is the lowest that a search found in this cell. The orbitals with a U have less symmetry than the starting structure, and the atoms were free to follow.", "The band gap is indirect, from the zone-boundary point k = (0, 0, 1) to the zone-boundary point k = (0, 1, 0). Both edges of the gap belong to the majority spin. The least direct gap within one spin lies at the zone-boundary point k = (0, 1, 0). Here k is in the reciprocal axes of the conventional cell."]}, "run_times": {"relaxation_and_ground_state": ["The learned potential PET-OMat, first guess at the structure, which DFT may not use (10 atoms): 10 s on 4 vCPUs (AMD EPYC).", "r²SCAN+U single point (10 atoms, 75 k-points, spin-polarised): 33 s on 4 vCPUs (Intel Xeon).", "r²SCAN+U search for the lowest filling of the orbitals, 3 runs (10 atoms, 16 k-points, spin-polarised, light settings): 12 to 45 s each on 4 vCPUs (Intel Xeon), summing to 89 s.", "r²SCAN+U single point, 18 runs: from 8 s (10 atoms, 75 k-points, light settings) to 23 s (20 atoms, 36 k-points, spin-polarised, light settings) on 4 vCPUs (Intel Xeon), summing to 4.6 min.", "r²SCAN+U single point, 2 runs (spin-polarised): 15 s (20 atoms, 64 k-points, light settings) and 26 s (10 atoms, 8×8×8 k-mesh) on 16 vCPUs (Intel Xeon).", "r²SCAN+U relaxation, 6 runs: from 16 s (10 atoms, 5×5×5 k-mesh, spin-polarised, 6 steps) to 29 s (20 atoms, 150 k-points, spin-polarised, 2 steps) on 16 vCPUs (Intel Xeon), summing to 2.0 min.", "r²SCAN+U relaxation (10 atoms, 5×5×5 k-mesh, 7 steps): 19 s on 4 vCPUs (Intel Xeon).", "r²SCAN+U single point with band energies (10 atoms, 245 k-points, bands at 151 k-points, spin-polarised): 32 s on 16 vCPUs (Intel Xeon).", "r²SCAN+U single point with band energies (10 atoms, 245 k-points, bands at 23 k-points, spin-polarised): 33 s on 4 vCPUs (Intel Xeon).", "Together these used 83 vCPU-minutes."]}}